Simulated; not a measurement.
{"formula": "HfS", "space_group": "I4_1md", "property": "spin–orbit splittings at the band edges", "method": {"name": "r²SCAN with spin–orbit coupling", "program": "dft", "known_error": "In our tests on 11 semiconductors with no atom heavier than tellurium, r²SCAN's split-off energies were typically 5% under the measured ones (in Carrier and Wei, arXiv:cond-mat/0403409), while its gaps are usually too narrow, and its spin splittings have had only one test against measurement (Sakano et al., arXiv:1205.3005)."}, "notes": ["The bands, and so the gap, were made self-consistent with spin–orbit coupling, with no atom moved.", "The remaining notes are on the crystal's structure and ground state.", "With spin–orbit coupling a gap in r²SCAN is usually too narrow, so it needn't be nearer the real one than the gap without."], "caution": "The crystal's structure or ground state is in some doubt; see the notes after the results.", "structure": {"cell": {"a": 3.398, "c": 11.848}, "sites": [["Hf", "4a", 0, 0, 0], ["S", "4a", 0, 0, 0.4166]], "relaxed_in": "r²SCAN", "starting_structure": "a calculated one from the Alexandria database"}, "values": {"r²SCAN_gap_without_the_coupling_eV": 0.15, "r²SCAN_gap_with_the_coupling_eV": 0.0}, "ground_state": {"method": "r²SCAN", "program": "dft", "energy_above_hull_meV_per_atom": 26, "magnetic_order": "none"}, "notes_on_the_results": {"notes": ["With the coupling any gap is under 0.05 eV in this functional, so there are no band edges to tell of.", "HSE06 with the coupling keeps a gap, of 0.15 eV.", "The remaining notes are on the crystal's structure and ground state.", "The crystal lies 26 meV per atom above another structure of this formula, one from the Materials Project in space group P-6m2.", "In r²SCAN, a gap as narrow as this crystal's is often half the real one, or less."]}, "run_times": {"this_property": ["r²SCAN+SOC single point with band energies (4 atoms, 243 k-points, with a search for the band edges over many further k-points): 38 s on 4 vCPUs (AMD EPYC)."]}}